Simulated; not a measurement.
{"formula": "SrCa3Sn2", "space_group": "Pmc2_1", "property": "relaxed structure and formation energy", "method": {"name": "r²SCAN", "program": "dft", "known_error": "On alloys and other crystals with few anions or none in our tests, it missed measured formation enthalpies by 0.05 eV per atom and volumes by 1.5% on average. Its competing phases and elements may have used one too. Put on one zero, their energies agreed within 0.13 meV per atom in nine of ten, but about one magnetic run in fifty ended in another state."}, "notes": ["A learned potential took the relaxation's first steps, and DFT finished it. No distortion of lower symmetry was looked for, except any that an order of spins or orbitals brings, so the crystal may be unstable against one.", "The values with spin–orbit coupling rest on a further run, with no atom moved. All the others leave it out.", "The hull is built from a list of measured and predicted phases of these elements, in the same method. Most of those were relaxed by a learned potential and then loosely by DFT, which in a few left the potential's cell as it was.", "A label such as Ca1 counts that element's sites, in the structure's order.", "Our list of phases has no other structure of this formula, so none was compared."], "caution": "Some of these results are doubtful; see the notes after them.", "values": {"formation_energy_eV_per_atom": -0.781, "energy_above_hull_meV_per_atom": 6, "cohesive_energy_eV_per_atom": 3.21, "band_gap_eV": 0.51, "gap_is_direct": true, "least_direct_gap_eV": 0.51, "density_g_per_cm3": 3.67, "volume_Å3_per_atom": 33.56, "magnetic_order": "none", "formation_energy_with_spin_orbit_eV_per_atom": -0.782, "band_gap_with_spin_orbit_eV": 0.48, "least_direct_gap_with_spin_orbit_eV": 0.48, "dimensions_of_bonding": 3, "is_polar": true, "nearest_neighbours_Å": {"Ca–Sn": 3.14, "Sr–Sn": 3.43}, "neighbours": {"Sr": "5 Sn (1 at 3.43, 2 at 3.52 and 2 at 3.73 Å), 8 Ca at 3.77 to 4.33 Å and 2 Sr at 4.31 Å", "Ca1": "4 Sn (1 at 3.14, 2 at 3.18 and 1 at 3.24 Å), 6 Ca (2 at 3.76, 2 at 3.82 and 2 at 3.84 Å) and 2 Sr at 3.90 and 3.93 Å", "Ca2": "4 Sn (2 at 3.16, 1 at 3.25 and 1 at 3.26 Å), 4 Sr (2 at 3.77 and 2 at 3.88 Å) and 4 Ca (2 at 3.82 and 2 at 3.86 Å)", "Ca3": "5 Sn (1 at 3.35, 2 at 3.52 and 2 at 3.71 Å) and 6 Ca (2 at 3.76, 2 at 3.84 and 2 at 3.86 Å)", "Sn1": "8 Ca at 3.14 to 3.71 Å and 1 Sr at 3.43 Å", "Sn2": "5 Ca at 3.18 to 3.35 Å and 4 Sr (2 at 3.52 and 2 at 3.73 Å)"}, "lowest_mixture_of_other_formulas": [{"formula": "Ca2Sn", "space_group": "Pnma", "share_of_atoms": 0.5, "formation_energy_eV_per_atom": -0.766, "structure_is_from": "the Materials Project"}, {"formula": "SrCaSn", "space_group": "Pnma", "share_of_atoms": 0.5, "formation_energy_eV_per_atom": -0.808, "structure_is_from": "the Materials Project"}], "energy_above_that_mixture_meV_per_atom": 6}, "structure": {"cell": {"a": 5.112, "b": 9.569, "c": 8.234}, "sites": [["Sr", "2a", 0, 0.0662, 0], ["Ca", "2a", 0, 0.3252, 0.3697], ["Ca", "2b", 0.5, 0.1828, 0.6722], ["Ca", "2b", 0.5, 0.4293, 0.0441], ["Sn", "2a", 0, 0.3606, 0.7614], ["Sn", "2b", 0.5, 0.144, 0.2793]], "relaxed_in": "r²SCAN", "before_relaxation": {"source": "a calculated one from the Alexandria database", "space_group": "Pmc2_1", "cell": {"a": 5.131, "b": 9.62, "c": 8.2}, "sites": [["Sr", "2a", 0, 0.0654, 0], ["Ca", "2a", 0, 0.3238, 0.3691], ["Ca", "2b", 0.5, 0.1841, 0.6745], ["Ca", "2b", 0.5, 0.431, 0.045], ["Sn", "2a", 0, 0.3621, 0.7638], ["Sn", "2b", 0.5, 0.1432, 0.2784]]}}, "notes_on_the_results": {"notes": ["With a gap as narrow as this crystal's, r²SCAN can put the wrong valley lowest, as it does in Ge.", "The formation energy is relative to fcc Sr (ferromagnetic in r²SCAN, unlike the real metal; the moments lower it by about 8 meV per atom), fcc Ca and grey Sn.", "The relaxed crystal is itself among the listed phases, one from Alexandria.", "No moments survive from a start with parallel spins.", "The band gap is direct, at Γ.", "At its size, the gap in r²SCAN is typically 20 to 40% too narrow, by our tests, and can be under half the real one."]}, "run_times": {"relaxation_and_ground_state": ["The learned potential PET-MAD, first guess at the structure, which DFT may not use (12 atoms): 13 s on 4 vCPUs (AMD EPYC).", "r²SCAN single point, 3 runs (12 atoms): from 19 s (45 k-points) to 31 s (108 k-points) on 4 vCPUs (AMD EPYC), summing to 80 s.", "r²SCAN relaxation (12 atoms, 54 k-points, 4 steps): 12 s on 16 vCPUs (AMD EPYC).", "r²SCAN single point with band energies (12 atoms, 60 k-points, bands at 87 k-points): 28 s on 16 vCPUs (AMD EPYC).", "r²SCAN single point with band energies (12 atoms, 60 k-points, bands at 4 k-points): 25 s on 4 vCPUs (AMD EPYC).", "r²SCAN+SOC single point with band energies (12 atoms, 45 k-points, bands at 12 k-points): 29 s on 16 vCPUs (AMD EPYC).", "Together these used 26 vCPU-minutes."]}}